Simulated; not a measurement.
{"formula": "La2Si2O7", "space_group": "P1", "property": "Seebeck coefficient against doping and temperature", "of": {"carriers": "electrons"}, "method": {"name": "Boltzmann equation at a constant relaxation time, on r²SCAN's bands with spin–orbit coupling", "program": "The DFT code and BoltzTraP2 26.3.1"}, "notes": ["BoltzTraP2 interpolated the bands from 109 k-points that symmetry leaves distinct, and misses further points near the edges by about 1 meV.", "Each mass is that of one parabolic band with as many electrons and the same conductivity or Seebeck coefficient.", "The values without an axis are for grains of all orientations side by side. In so low a symmetry the axes are the conductivity's principal ones, which are found anew at each doping and temperature.", "While one sign of carrier conducts, the coefficient depends on how the relaxation time changes with energy, and not on its length. The second set of values has scattering in proportion to the density of states, which in doped crystals missed measurements by more, nearly always falling short, and sometimes had the wrong sign.", "Doping only moves the Fermi level in the static crystal's bands, which is crude at 10²¹ per cm³. Phonon drag and polarons are left out, and whether the crystal can be so doped or so heated isn't calculated.", "The remaining notes are on the crystal's structure and ground state.", "The gap in r²SCAN is typically 20 to 30% too narrow, by our tests."], "caution": "Some of these results are doubtful; see the notes after them.", "values": {"net_doping_per_cm3": [1e+18, 1e+19, 1e+20, 1e+21], "seebeck_coefficient_microvolt_per_K": {"300 K": [-712, -514, -316, -117], "600 K": [-764, -566, -367, -166], "900 K": [-800, -602, -404, -204]}, "seebeck_coefficient_with_scattering_by_density_of_states_microvolt_per_K": {"300 K": [-666, -468, -272, -86], "600 K": [-738, -540, -341, -141], "900 K": [-779, -581, -382, -182]}, "seebeck_coefficient_by_axis_microvolt_per_K": {"best conducting": {"300 K": [-709, -511, -312, -113], "600 K": [-760, -562, -363, -162], "900 K": [-796, -598, -399, -199]}, "second": {"300 K": [-732, -534, -336, -136], "600 K": [-779, -581, -382, -181], "900 K": [-812, -614, -415, -215]}, "third": {"300 K": [-695, -497, -299, -103], "600 K": [-757, -559, -360, -161], "900 K": [-800, -602, -404, -205]}}, "conductivity_over_relaxation_time_1e18_per_ohm_m_s": {"300 K": [0.0037, 0.036, 0.36, 2.9], "600 K": [0.0017, 0.017, 0.17, 1.4], "900 K": [0.00091, 0.0091, 0.09, 0.8]}, "conductivity_over_relaxation_time_by_axis_1e18_per_ohm_m_s": {"best conducting": {"300 K": [0.0075, 0.075, 0.74, 5.9], "600 K": [0.0034, 0.034, 0.33, 2.8], "900 K": [0.0018, 0.018, 0.18, 1.6]}, "second": {"300 K": [0.0022, 0.022, 0.22, 1.9], "600 K": [0.0012, 0.012, 0.11, 1.0], "900 K": [0.00067, 0.0067, 0.066, 0.59]}, "third": {"300 K": [0.0012, 0.012, 0.12, 0.87], "600 K": [0.00052, 0.0052, 0.05, 0.41], "900 K": [0.00027, 0.0027, 0.027, 0.24]}}, "fermi_level_above_the_conduction_band_bottom_eV": {"300 K": [-0.16, -0.1, -0.04, 0.03], "600 K": [-0.39, -0.27, -0.15, -0.02], "900 K": [-0.64, -0.46, -0.28, -0.1]}, "conductivity_mass_in_electron_masses": {"300 K": [7.7, 7.7, 7.9, 9.7], "600 K": [17, 17, 17, 20], "900 K": [31, 31, 31, 35]}, "seebeck_mass_in_electron_masses": {"300 K": [5.4, 5.4, 5.4, 4.4], "600 K": [4.1, 4.1, 4.0, 3.6], "900 K": [3.6, 3.6, 3.6, 3.3]}, "highest_power_factor_over_relaxation_time_1e10_W_per_m_K2_s": {"300 K": 5.2, "600 K": 4.1, "900 K": 3.3}, "doping_at_that_power_factor_per_cm3": {"300 K": 4e+20, "600 K": 7e+20, "900 K": 1e+21}, "seebeck_coefficient_at_that_power_factor_microvolt_per_K": {"300 K": -190, "600 K": -204, "900 K": -204}, "gap_of_these_bands_eV": 4.99}, "structure": {"cell": {"a": 6.768, "b": 6.952, "c": 6.988, "alpha": 63.68, "beta": 88.03, "gamma": 88.82}, "sites": [["La", "1a", 0, 0, 0], ["La", "1a", 0.0624, 0.5271, 0.481], ["La", "1a", 0.3081, 0.003, 0.4921], ["La", "1a", 0.5745, 0.4412, 0.8538], ["Si", "1a", 0.1111, 0.4818, 0.9661], ["Si", "1a", 0.4614, 0.8725, 0.0539], ["Si", "1a", 0.5766, 0.4371, 0.3561], ["Si", "1a", 0.8082, 0.0183, 0.497], ["O", "1a", 0.0267, 0.6077, 0.0987], ["O", "1a", 0.2397, 0.6227, 0.7421], ["O", "1a", 0.2565, 0.2794, 0.0967], ["O", "1a", 0.3138, 0.9631, 0.857], ["O", "1a", 0.3205, 0.8202, 0.2652], ["O", "1a", 0.3667, 0.3552, 0.4779], ["O", "1a", 0.5556, 0.6257, 0.107], ["O", "1a", 0.6385, 0.0407, 0.01], ["O", "1a", 0.6437, 0.8488, 0.6441], ["O", "1a", 0.6755, 0.2317, 0.3233], ["O", "1a", 0.7085, 0.5079, 0.4982], ["O", "1a", 0.9316, 0.3906, 0.874], ["O", "1a", 0.9541, 0.9165, 0.3747], ["O", "1a", 0.9636, 0.1155, 0.6073]], "relaxed_in": "r²SCAN", "starting_structure": "a guess, made by putting other elements into another crystal's structure, and relaxing or resizing it with learned potentials"}, "ground_state": {"method": "r²SCAN", "program": "dft", "energy_above_hull_meV_per_atom": 18, "magnetic_order": "none"}, "notes_on_the_results": {"notes": ["The electrons are so heavy that they may hop rather than move in bands, which the calculation assumes.", "The bands have a gap of 4.99 eV, against a gap of 4.99 eV without spin–orbit coupling. r²SCAN puts empty f bands too low and filled ones too high, so these results would be unreliable if the narrow f bands of La lay near a band edge, which this calculation doesn't tell.", "Within 0.3 eV of their bottom, the conduction bands have minima at the zone-boundary point k = (0.5, 0, 0) (one valley), at Γ (one valley, 0.14 eV higher), at Γ (one valley, 0.19 eV higher) and at the zone-boundary point k = (0, 0.5, 0.5) (one valley, 0.25 eV higher). Here k is in the reciprocal axes of the conventional cell. Valleys with a barrier of under 15 meV between them count as one.", "The highest power factor is sought among the dopings of 10¹⁷ to 10²¹ per cm³ that give the coefficient the carriers' own sign, and leave the Fermi level within 0.5 eV of the gap. At 900 K it is still rising at one of those limits.", "The remaining notes are on the crystal's structure and ground state.", "The crystal lies 18 meV per atom above another structure of this formula, in space group P4_1."], "on_the_method": {"known_error": "In our only tests with gaps over 1 eV in r²SCAN, on three oxides and TiCoSb, whose gaps reach 2.2 eV, it fell short of all 14 measured coefficients, typically by a third."}}, "run_times": {"this_property": ["r²SCAN+SOC single point with band energies, 2 runs (22 atoms, 36 k-points): 78 s (bands at 73 k-points) and 79 s (bands at 76 k-points) on 16 vCPUs (AMD EPYC).", "BoltzTraP2, band interpolation and Boltzmann transport (22 atoms, 68 bands, 109 irreducible k-points): 11 s on 4 vCPUs (Intel Xeon).", "BoltzTraP2, band interpolation and search for valleys (22 atoms, 68 bands, 109 irreducible k-points): 2 s on 4 vCPUs (Intel Xeon).", "Together these used 43 vCPU-minutes."]}}